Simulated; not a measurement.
{"formula": "ZnInCrS4", "space_group": "Imma", "property": "altermagnetism and spin splitting", "method": {"name": "r²SCAN", "program": "dft", "known_error": "Its classing of a given order agreed with a second analysis for all 137 antiferromagnets in our tests, so it is as sure as the calculated order and structure."}, "notes": ["The remaining notes are on the crystal's structure and ground state.", "r²SCAN can choose the wrong magnetic order, or give one to a crystal that really has none."], "caution": "The crystal's structure or ground state is in some doubt; see the notes after the results.", "structure": {"cell": {"a": 7.253, "b": 7.317, "c": 10.391}, "sites": [["Zn", "4e", 0, 0.25, 0.6232], ["In", "4a", 0, 0, 0], ["Cr", "4c", 0.25, 0.25, 0.25], ["S", "8h", 0, 0.0231, 0.2511], ["S", "8i", 0.2478, 0.25, 0.0164]], "relaxed_in": "r²SCAN", "starting_structure": "a calculated one from the Alexandria database"}, "values": {"is_altermagnet": false, "largest_spin_moment_within_a_sphere_μB": 2.78, "best_other_order_less_best_altermagnet_meV_per_magnetic_atom": -25}, "ground_state": {"method": "r²SCAN", "program": "dft", "energy_above_hull_meV_per_atom": 28, "magnetic_order": "antiferromagnetic"}, "notes_on_the_results": {"notes": ["In the calculated order, spins are parallel out to 3.63 Å, and opposed in all of the Cr–Cr pairs at 6.35 Å and in none at 7.25 Å. The real crystal's pattern can be another.", "It isn't an altermagnet, since a translation takes one spin's atoms to the other's, which makes the two spins' bands the same at every k-point. Of the orders that were searched, the best altermagnet lies 25 meV per Cr higher. That compares the best order of each sort on the structure and k-points of the search's rougher runs, and so leaves out what each gains by relaxing.", "The remaining notes are on the crystal's structure and ground state.", "Without a U, the gap in r²SCAN of a compound with moments on an open d shell can be several times too narrow."]}}